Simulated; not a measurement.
{"formula": "Cu2CrTi3(PO4)6", "space_group": "R3", "property": "relaxed structure and formation energy", "method": {"name": "r²SCAN+U (U = 1 eV on Cr and 1.4 eV on Ti)", "program": "dft", "known_error": "On oxides and halides with a U in our tests, it missed measured formation enthalpies by 0.03 eV per atom and volumes by 1% on average. Its competing phases and elements may have used any of our builds. Put on one zero, their energies agreed within 0.13 meV per atom in nine of ten, but about one magnetic run in fifty ended in another state."}, "notes": ["A learned potential took the relaxation's first steps, and DFT finished it. No distortion of lower symmetry was looked for, except any that an order of spins or orbitals brings, so the crystal may be unstable against one.", "The hull is built from a list of measured and predicted phases of these elements, in the same method. Most of those were relaxed by a learned potential and then loosely by DFT, which in a few left the potential's cell as it was.", "The energies of the metals with a U, and of O₂, F₂ and Cl₂, each have a shift that is fitted to measured formation enthalpies.", "The states at the Fermi level are averaged over about 0.1 eV.", "A label such as Cu1 counts that element's sites, in the structure's order.", "The formation energy is relative to fcc Cu, Cr's fitted energy, Ti's fitted energy, black P (measured enthalpies usually start from red P or else from white P, which lies higher) and O₂'s fitted energy.", "Our list of phases has no other structure of this formula, so none was compared.", "The relaxed crystal is itself among the listed phases, one from the Materials Project.", "r²SCAN binds monovalent Cu in oxides too weakly against divalent Cu and the metal, by about 0.1 eV for each Cu atom in our test against measurement. So it makes Cu₂O unstable against CuO and Cu, though the real one is stable.", "r²SCAN+U can choose the wrong magnetic order, or give one to a crystal that really has none."], "caution": "Some of these results are doubtful; see the notes after them.", "values": {"formation_energy_eV_per_atom": -2.531, "energy_above_hull_meV_per_atom": 13, "band_gap_eV": 0.0, "states_at_fermi_level_per_eV_per_atom": 0.3, "unenhanced_sommerfeld_coefficient_mJ_per_K2_per_mol_of_atoms": 0.71, "density_g_per_cm3": 3.39, "volume_Å3_per_atom": 12.14, "magnetic_order": "ferrimagnetic", "kind_of_order_is_decided_in_this_method": false, "net_moment_μB_per_formula_unit": 2.0, "dimensions_of_bonding": 3, "is_polar": true, "nearest_neighbours_Å": {"P–O": 1.5, "Ti–O": 1.88, "Cr–O": 1.93, "Cu–O": 2.19}, "neighbours": {"Cu1 and Cu2": "6 O at 2.19 to 2.24 Å", "Cr": "6 O (3 at 1.93 and 3 at 2.00 Å) [CrO₆ octahedron, angles 82 to 96°]", "Ti1, Ti2 and Ti3": "6 O at 1.88 to 2.01 Å [TiO₆ octahedron, angles 80 to 96°]", "P1 and P2": "4 O at 1.50 to 1.55 Å", "O1, O2 and O6": "1 P at 1.53 to 1.54 Å and 1 Ti at 1.88 to 1.90 Å (P–O–Ti 156 to 157°)", "O3": "1 P at 1.50 Å and 1 Cr at 1.93 Å (P–O–Cr 154°)", "O4, O5 and O7": "1 P at 1.54 to 1.55 Å, 1 Ti at 1.98 to 2.01 Å and 1 Cu at 2.22 to 2.24 Å", "O8": "1 P at 1.53 Å, 1 Cr at 2.00 Å and 1 Cu at 2.19 Å"}, "shortest_distances_of_other_pairs_Å": {"Cu–Cr": 2.9, "Cu–Ti": 2.95}, "lowest_mixture_of_other_formulas": [{"formula": "TiP2O7", "space_group": "P2_1/c", "share_of_atoms": 0.648, "formation_energy_eV_per_atom": -2.761, "structure_is_by_analogy": true}, {"formula": "CuTi2O2(PO4)2", "space_group": "P2_1/c", "share_of_atoms": 0.139, "formation_energy_eV_per_atom": -2.626, "structure_is_from": "OQMD"}, {"formula": "Cu5Cr2O2(PO4)4", "space_group": "C2/m", "share_of_atoms": 0.134, "formation_energy_eV_per_atom": -1.939, "structure_is_from": "the Materials Project"}, {"formula": "CuCrO2", "space_group": "P6_3/mmc", "share_of_atoms": 0.074, "formation_energy_eV_per_atom": -1.746, "structure_is_from": "the Materials Project"}, {"formula": "Cu", "share_of_atoms": 0.005}], "energy_above_that_mixture_meV_per_atom": 13}, "structure": {"cell": {"a": 8.537, "c": 20.772}, "sites": [["Cu", "3a", 0, 0, -0.0003], ["Cu", "3a", 0, 0, 0.4999], ["Cr", "3a", 0, 0, 0.6393], ["Ti", "3a", 0, 0, 0.1419], ["Ti", "3a", 0, 0, 0.3572], ["Ti", "3a", 0, 0, 0.856], ["P", "9b", 0.0008, 0.2935, 0.2494], ["P", "9b", 0.0003, 0.7101, 0.7477], ["O", "9b", 0.0008, 0.19, 0.3096], ["O", "9b", 0.002, 0.813, 0.8087], ["O", "9b", 0.0062, 0.8092, 0.6873], ["O", "9b", 0.0207, 0.1851, 0.9208], ["O", "9b", 0.0261, 0.8381, 0.4203], ["O", "9b", 0.1481, 0.4749, 0.8563], ["O", "9b", 0.165, 0.681, 0.7461], ["O", "9b", 0.1703, 0.4794, 0.2429]], "relaxed_in": "r²SCAN+U (U = 1 eV on Cr and 1.4 eV on Ti)", "before_relaxation": {"source": "a calculated one from the Alexandria database", "space_group": "R3", "cell": {"a": 8.619, "c": 21.004}, "sites": [["Cu", "3a", 0, 0, 0], ["Cu", "3a", 0, 0, 0.4993], ["Cr", "3a", 0, 0, 0.6396], ["Ti", "3a", 0, 0, 0.1422], ["Ti", "3a", 0, 0, 0.357], ["Ti", "3a", 0, 0, 0.8556], ["P", "9b", 0, 0.2923, 0.2494], ["P", "9b", 0.0002, 0.7099, 0.7478], ["O", "9b", 0, 0.1885, 0.3094], ["O", "9b", 0.0009, 0.8135, 0.8084], ["O", "9b", 0.0069, 0.8082, 0.6874], ["O", "9b", 0.022, 0.1858, 0.9205], ["O", "9b", 0.0259, 0.8378, 0.4201], ["O", "9b", 0.1496, 0.4757, 0.8566], ["O", "9b", 0.1651, 0.6814, 0.7467], ["O", "9b", 0.1697, 0.4777, 0.2429]]}}, "notes_on_the_results": {"notes": ["Through its 6 O, Cu1 shares faces with 2 Ti, and corners with 6 P. Through its 6 O, Cu2 shares faces with 1 Cr and 1 Ti, and corners with 6 P. Through its 6 O, Cr shares a face with 1 Cu, and corners with 6 P. Through its 6 O, each Ti shares a face with 1 Cu, and corners with 6 P. Through its 4 O, each P shares corners with 2 Cu, 1 Cr and 3 Ti.", "The magnetic order is undecided, since the lowest states are too close to rank with confidence.", "The starting structure's symmetry leaves electrons in a partly filled degenerate level, so strains that split it were tried too, and led to this state.", "A distortion to a lower symmetry strains the crystal by up to 1.4% and shifts atoms by up to 0.09 Å, which is averaged out in the structure that is given. Before that averaging, Cu1 has 6 O at 2.12 to 2.37 Å; Cu2 has 6 O at 2.11 to 2.32 Å; Cr has 6 O at 1.93 to 2.02 Å.", "Occupations of the d shells' natural orbitals, out of 1 for each spin, with U = 1 eV on Cr and 1.4 eV on Ti: Cr, majority 0.98, 0.97 × 2, 0.27 × 2 and minority 0.22 × 2, 0.09 × 2, 0.08; Ti1, 0.27 × 2, 0.18, 0.17, 0.14 in both spins; Ti2, 0.27 × 2, 0.18, 0.17, 0.14 in both spins; Ti3, 0.27 × 2, 0.18, 0.17, 0.15 in both spins.", "The electrons with a U may settle in several states, and this is the lowest that a search found in this cell.", "Its Fermi level lies less than 0.1 eV above a gap of about 0.4 eV, with 1 electron between them for every 36 atoms, and less than 0.1 eV below a gap of about 1.3 eV, with 1 hole between them for every 36 atoms.", "The crystal comes out as a metal with its U, which suits insulators: a U favours moments, and an order of charges or orbitals that would open a gap can be missed."]}, "run_times": {"relaxation_and_ground_state": ["The learned potential PET-OMat, first guess at the structure, which DFT may not use (36 atoms): 12 s on 4 vCPUs (AMD EPYC).", "r²SCAN+U single point, 14 runs: from 19 s (36 atoms, 50 k-points, light settings) to 7.7 min (72 atoms, 25 k-points, spin-polarised, light settings) on 16 vCPUs (AMD EPYC), summing to 23 min.", "r²SCAN+U search for the lowest filling of the orbitals, 3 runs (36 atoms, spin-polarised, light settings): from 53 s (9 k-points) to 87 s (8 k-points) on 4 vCPUs (AMD EPYC), summing to 3.5 min.", "r²SCAN+U relaxation (36 atoms, 98 k-points, spin-polarised, 9 steps): 8.5 min on 16 vCPUs (AMD EPYC).", "r²SCAN+U single point, 74 runs: from 17 s (36 atoms, 3×3×3 k-mesh, spin-polarised, light settings) to 5.0 min (72 atoms, 108 k-points, spin-polarised) on 16 vCPUs (AMD EPYC), summing to 82 min.", "r²SCAN+U relaxation, 8 runs (spin-polarised): from 2.8 min (36 atoms, 6×6×6 k-mesh, 2 steps) to 13 min (36 atoms, 5×5×5 k-mesh, 18 steps) on 16 vCPUs (AMD EPYC), summing to 58 min.", "r²SCAN+U single point with band energies, 2 runs (36 atoms, 6×6×6 k-mesh, spin-polarised): 2.6 min (bands at 7 k-points) and 5.5 min (bands at 260 k-points) on 16 vCPUs (AMD EPYC).", "Together these used 48 vCPU-hours."]}}